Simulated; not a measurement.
{"formula": "Sr3CaY3Se8", "space_group": "R-3m", "property": "Bader charges", "method": {"name": "r²SCAN+rVV10, with Bader's analysis of the density", "program": "our DFT code", "known_error": "In our tests on over 100 crystals, our DFT code's and VASP's mean charges of an element differed by 0.01 e in the median, and by about 0.3 e at most, in perchlorates, where our DFT code's match a calculation with all the electrons."}, "notes": ["Sites are numbered by element in the order of the structure's list, and are given only where an element's atoms differ by 0.05 e or more.", "A Bader charge is not an oxidation state: in a salt it's usually smaller, and in an alloy it also counts how the atoms share the space.", "Our own script averages the atoms' charges, and gives any maximum of the density on a bond between two like atoms of a non-metal or metalloid to those atoms.", "Electrons between the atoms, as in an electride, count as an atom's unless the density has a maximum there."], "values": {"mean_charges_e": {"Sr": 1.47, "Ca": 1.47, "Y": 1.91, "Se": -1.45}, "charges_of_unlike_sites_e": {"Se1": -1.5, "Se2": -1.43}, "mean_basin_volumes_Å3": {"Sr": 19.2, "Ca": 13.4, "Y": 15.6, "Se": 37.8}}, "structure": {"cell": {"a": 8.318, "c": 21.102}, "sites": [["Sr", "9d", 0.5, 0, 0.5], ["Ca", "3a", 0, 0, 0], ["Y", "9e", 0.5, 0, 0], ["Se", "6c", 0, 0, 0.2564], ["Se", "18h", 0.1629, 0.8371, 0.5899]], "relaxed_in": "r²SCAN+rVV10", "starting_structure": "a calculated one from the Alexandria database"}, "ground_state": {"method": "r²SCAN+rVV10", "program": "our DFT code", "energy_above_hull_meV_per_atom": 46, "magnetic_order": "none"}, "notes_on_the_results": {"notes": ["The remaining notes are on the crystal's structure and ground state.", "The ground state's Fermi level lies about 0.6 eV above a gap of about 1.6 eV, with 1 electron between them for every 15 atoms."]}, "run_times": {"this_property": ["Our DFT code, r²SCAN+rVV10 single point with Bader charges (15 atoms, 6×6×6 k-mesh): 19 s on 16 vCPUs (AMD EPYC)."]}}